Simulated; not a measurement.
{"formula": "CoV2O6", "space_group": "P-1", "property": "band gap", "method": {"name": "HSE06, without phonons or spin–orbit coupling", "program": "dft", "known_error": "In our tests on 44 magnetic insulators of 3d metals, HSE06 missed the measured gap, mostly an edge of absorption, by 0.7 eV on average, and was usually too wide."}, "notes": ["The least direct gap is taken within one spin.", "HSE06's band edges were sought on its k-mesh, at points where the ground state's bands lie at or near their edges, and where its own levels pointed to a narrower gap. So a place that symmetry doesn't fix is usually taken from those bands, and is only rough.", "Excitations within a partly filled d shell can absorb light far below this gap.", "Coordinates of k are in the reciprocal axes of the conventional cell.", "The remaining notes are on the crystal's structure and ground state.", "r²SCAN+U can choose the wrong magnetic order, or give one to a crystal that really has none."], "caution": "The crystal's structure or ground state is in some doubt; see the notes after the results.", "structure": {"cell": {"a": 4.799, "b": 7.198, "c": 8.866, "alpha": 102.11, "beta": 90.15, "gamma": 93.88}, "sites": [["Co", "1a", 0, 0, 0], ["Co", "2i", 0.0137, 0.0143, 0.6671], ["V", "2i", 0.1196, 0.5823, 0.7632], ["V", "2i", 0.4545, 0.7121, 0.1066], ["V", "2i", 0.4583, 0.7122, 0.4687], ["O", "2i", 0.1076, 0.8211, 0.8009], ["O", "2i", 0.172, 0.8446, 0.1405], ["O", "2i", 0.173, 0.8438, 0.48], ["O", "2i", 0.2029, 0.5237, 0.2536], ["O", "2i", 0.2981, 0.5252, 0.5858], ["O", "2i", 0.2976, 0.5273, 0.9224], ["O", "2i", 0.3412, 0.1686, 0.3936], ["O", "2i", 0.3443, 0.1676, 0.9897], ["O", "2i", 0.3654, 0.2171, 0.7011]], "relaxed_in": "r²SCAN+U (U = 2.3 eV on Co and 1 eV on V)", "starting_structure": "a measured one from the Crystallography Open Database"}, "values": {"band_gap_eV": 2.66, "gap_type": "between opposite spins", "valence_top_at": "zone-boundary point k = (0, 0.5, −0.5)", "conduction_bottom_at": "zone-boundary point k = (0.5, 0, 0)", "least_direct_gap_eV": 2.85, "least_direct_gap_at": "near k = (0.5, −0.14, 0.17)", "sizes_of_the_largest_moments_within_atomic_spheres_μB": {"Co": 2.6}}, "measured": ["Measured on CoV2O6 (C2/m): ordered moment 4.77 μB (for Co, including a large orbital part, at 4 K, by neutron diffraction, on a powder).", "Measured on CoV2O6 (C2/m): ordered moment 4.77 μB (for Co, 4 K, neutron powder diffraction)."], "ground_state": {"method": "r²SCAN+U", "program": "dft", "energy_above_hull_meV_per_atom": 0, "band_gap_eV": 1.9, "magnetic_order": "ferromagnetic", "kind_of_order_is_decided_in_this_method": false}, "notes_on_the_results": {"notes": ["The valence top is in the minority spin, and the conduction bottom in the other.", "The remaining notes are on the crystal's structure and ground state.", "The magnetic order is undecided, since the lowest states are too close to rank with confidence."]}, "run_times": {"this_property": ["HSE06 single point with band energies (27 atoms, 30 k-points, bands at 8 k-points, spin-polarised): 2.9 min on 16 vCPUs (AMD EPYC)."]}}